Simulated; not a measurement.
{"material": "amorphous Ta₅₄Zr₂₅Al₂₁ oxide", "family": "amorphous high-κ oxides", "design": {"base": "Ta", "second": "Al", "second_percent": 21, "third": "Zr", "third_percent": 25, "fourth": null, "fourth_percent": 0, "nitrogen": 0}, "nominal_atomic_percent": {"Al": 6.64, "O": 68.4, "Ta": 17.06, "Zr": 7.9}, "method": "One cell of this glass, which learned potentials quenched from the melt and DFT then relaxed. One cell's values scatter about the glass's. Springs kept the hot anions from pairing. So fast a quench leaves more disorder than a real glass has, and the composition may really crystallise or unmix. VASP then calculated the cells in r²SCAN+rVV10 at one k-point, without spin. A cell counts as relaxed if no force is over 0.15 eV/Å. A learned potential proposes how the ions follow a strain or a field, and directions in which it slides are pinned. That can leave one cell's modulus a fifth too high. The moduli are Voigt's averages, an upper bound. Neighbours are counted within 1.32 times the cation's usual distance to its three nearest anions, and their means are over the cations. The mean bond length averages each kind of bond's median. The formation energy is from the elements' crystals and molecules, whose runs had their own cutoff and k-meshes, with no correction. The electrons' responses are plain r²SCAN's. The spectrum is of independent electrons on a finer mesh, with the empty bands raised by HSE06's shift. Tauc's line is fitted where α is 30,000 to 200,000 per cm, and no gap is given where it ends well below the cells' lowest transitions. The index is at 633 nm, from ε∞ in a finite field, with that spectrum's dispersion.", "check_against_measurements": {"summary": "Against measurements on dense films and bulk glasses of oxides and oxynitrides, this method's mean error, and its root-mean-square error in a change, were: density 1% low and 5% (45 cases); Young's modulus 18% low and 21% (29 cases); index 1% high and 3% (34 cases); dielectric constant κ 3% low and 37% (76 cases); Tauc gap 13% low and 23% (31 cases, and 1 with no value). Over amorphous materials of all sorts, they were 1% high and 2% for 50 bond lengths, and 1% high and 13% for 53 coordination numbers. No formation energy or thermal conductivity was compared.", "properties": {"density": {"bar": "met", "least_change_taken_as_resolved": "12%"}, "Young's modulus": {"bar": "missed, with an error in a change of 21% (23% among films), against a bar of 11% and 64% for predicting no change", "least_change_taken_as_resolved": "26%"}, "refractive index": {"bar": "missed, with an error in a change of 4.1% among films, against a bar of 3.5% and 19% for predicting no change", "least_change_taken_as_resolved": "7%"}, "dielectric constant κ": {"bar": "missed, with an error in a change of 37% (45% among films), against a bar of 15% and 90% for predicting no change", "least_change_taken_as_resolved": "57%"}, "Tauc gap": {"bar": "missed, with an error in a change of 23%, against a bar of 9% and 39% for predicting no change", "least_change_taken_as_resolved": "26%"}, "mean bond length": {"bar": "missed, with an error in a change of 2.7% among films, against a bar of 2% and 22% for predicting no change", "least_change_taken_as_resolved": "4%"}, "mean coordination number": {"bar": "missed, with an error in a change of 13% (15% among films), against a bar of 10% and 69% for predicting no change", "least_change_taken_as_resolved": "17%"}}}, "atoms_in_the_cell": {"Al": 7, "O": 69, "Ta": 17, "Zr": 8}, "density_g_per_cm3": 6.493, "youngs_modulus_gpa": 95.244, "mean_coordination": 5.562, "mean_bond_length_angstrom": 1.976, "formation_energy_ev_per_atom": -3.186, "static_dielectric_constant": 16.662, "refractive_index": 2.054, "tauc_gap_ev": 4.721, "bulk_modulus_gpa": 74.736, "shear_modulus_gpa": 36.985, "electronic_dielectric_constant": 4.07, "hse06_gap_between_levels_at_gamma_ev": 4.81, "failures": [], "structure_from_the_learned_potential": {"cubic_cell_side_angstrom": 10.944, "positions_angstrom": {"Al": [[5.601, 8.659, 0.315], [6.557, 3.724, 10.355], [7.723, 1.021, 4.796], [2.121, 1.384, 3.866], [6.779, 9.21, 5.963], [4.506, 6.274, 10.829], [2.12, 7.229, 9.859]], "O": [[2.315, 3.935, 0.328], [0.55, 9.29, 4.487], [1.937, 8.942, 2.231], [4.535, 10.355, 4.679], [10.318, 3.84, 8.854], [7.535, 2.572, 3.701], [4.556, 3.54, 7.86], [7.4, 4.689, 9.234], [5.597, 8.836, 7.241], [8.728, 10.506, 4.425], [10.129, 4.972, 0.473], [9.214, 5.987, 6.501], [3.459, 4.556, 5.47], [2.876, 6.907, 0.563], [1.318, 0.639, 0.97], [4.503, 8.487, 3.177], [6.579, 9.444, 1.705], [5.221, 0.932, 1.199], [9.227, 2.017, 5.374], [9.856, 10.126, 1.895], [8.308, 8.564, 6.653], [3.359, 5.895, 9.327], [6.354, 2.05, 9.915], [2.735, 8.219, 8.54], [8.624, 2.284, 7.977], [6.681, 0.088, 5.944], [3.238, 0.57, 2.657], [8.169, 1.085, 1.44], [2.968, 10.711, 9.868], [9.273, 6.649, 8.956], [6.569, 7.905, 4.7], [6.358, 0.542, 3.408], [0.022, 7.338, 1.478], [2.046, 9.834, 6.588], [1.295, 8.865, 10.458], [5.102, 7.664, 9.816], [0.481, 0.913, 8.252], [9.826, 3.046, 2.276], [10.67, 9.107, 8.272], [4.167, 9.609, 0.893], [1.216, 5.181, 2.418], [8.27, 6.521, 0.741], [0.684, 6.229, 9.944], [6.378, 10.003, 10.187], [7.26, 4.425, 6.229], [3.714, 5.854, 2.986], [3.741, 2.19, 10.277], [9.175, 7.625, 3.954], [5.472, 7.01, 1.213], [9.151, 8.752, 10.652], [3.455, 7.491, 6.159], [5.352, 5.952, 7.39], [5.016, 4.575, 10.643], [5.439, 2.5, 5.583], [7.169, 5.961, 2.941], [1.758, 6.878, 4.143], [0.729, 3.924, 4.931], [2.561, 3.014, 3.172], [0.365, 1.452, 3.498], [9.422, 0.533, 10.306], [1.78, 3.813, 8.759], [7.384, 3.632, 0.999], [0.532, 7.296, 6.626], [10.884, 2.5, 10.814], [5.076, 3.245, 2.229], [4.534, 0.559, 7.792], [5.655, 5.587, 4.747], [9.214, 4.787, 3.98], [2.899, 1.338, 5.41]], "Ta": [[9.813, 7.025, 10.848], [10.045, 1.824, 9.058], [1.782, 8.204, 5.651], [10.135, 3.074, 4.195], [9.735, 7.703, 7.462], [4.945, 10.332, 2.762], [0.659, 4.268, 10.355], [5.298, 4.37, 6.191], [9.844, 9.299, 3.629], [6.647, 2.109, 2.143], [4.484, 7.531, 7.849], [4.639, 0.837, 5.961], [5.369, 6.831, 3.195], [2.26, 9.996, 0.677], [2.265, 4.72, 4.037], [1.748, 6.991, 2.153], [3.528, 3.888, 9.342]], "Zr": [[7.841, 6.194, 4.924], [8.068, 10.233, 0.406], [8.643, 4.899, 1.939], [5.054, 0.609, 9.748], [3.551, 2.381, 1.402], [10.356, 1.242, 1.459], [1.529, 10.073, 8.476], [8.612, 4.419, 7.826]]}}, "structure_relaxed_by_dft": {"cubic_cell_side_angstrom": 10.925, "positions_angstrom": {"Al": [[5.597, 8.65, 0.331], [6.56, 3.733, 10.367], [7.718, 0.988, 4.812], [2.078, 1.362, 3.867], [6.765, 9.183, 5.944], [4.519, 6.267, 10.803], [2.134, 7.24, 9.845]], "O": [[2.283, 3.936, 0.321], [0.542, 9.272, 4.507], [1.896, 8.928, 2.239], [4.54, 10.277, 4.698], [10.311, 3.83, 8.78], [7.671, 2.526, 3.693], [4.577, 3.518, 7.853], [7.376, 4.718, 9.244], [5.605, 8.823, 7.239], [8.684, 10.443, 4.391], [10.075, 4.977, 0.387], [9.208, 5.985, 6.469], [3.426, 4.512, 5.456], [2.898, 6.917, 0.556], [1.345, 0.687, 0.979], [4.447, 8.445, 3.155], [6.564, 9.445, 1.732], [5.22, 0.941, 1.233], [9.212, 1.931, 5.447], [9.841, 10.119, 1.863], [8.301, 8.55, 6.618], [3.378, 5.895, 9.309], [6.347, 2.057, 9.942], [2.742, 8.224, 8.524], [8.544, 2.311, 7.989], [6.669, 0.074, 5.959], [3.225, 0.55, 2.676], [8.148, 1.097, 1.419], [2.973, 10.697, 9.869], [9.257, 6.624, 8.934], [6.542, 7.888, 4.678], [6.319, 0.589, 3.442], [0.073, 7.319, 1.459], [2.071, 9.833, 6.574], [1.283, 8.87, 10.445], [5.112, 7.665, 9.803], [0.479, 0.922, 8.188], [9.838, 3.059, 2.242], [10.685, 9.077, 8.243], [4.158, 9.594, 0.916], [1.176, 5.18, 2.423], [8.308, 6.595, 0.803], [0.7, 6.244, 9.901], [6.361, 9.988, 10.188], [7.242, 4.419, 6.21], [3.66, 5.849, 2.956], [3.735, 2.189, 10.28], [9.157, 7.598, 3.889], [5.477, 7.001, 1.209], [9.145, 8.767, 10.565], [3.468, 7.474, 6.144], [5.334, 5.926, 7.358], [5.0, 4.557, 10.654], [5.438, 2.48, 5.549], [7.15, 5.928, 2.929], [1.74, 6.821, 4.18], [0.652, 3.874, 4.919], [2.504, 2.995, 3.165], [0.32, 1.419, 3.499], [9.427, 0.531, 10.281], [1.795, 3.848, 8.713], [7.382, 3.653, 1.029], [0.559, 7.244, 6.633], [10.851, 2.504, 10.741], [5.074, 3.247, 2.263], [4.518, 0.557, 7.791], [5.624, 5.561, 4.717], [9.191, 4.774, 3.981], [2.905, 1.321, 5.39]], "Ta": [[9.842, 7.057, 10.825], [10.013, 1.821, 9.003], [1.786, 8.191, 5.658], [10.018, 3.001, 4.192], [9.722, 7.678, 7.44], [4.933, 10.302, 2.78], [0.654, 4.284, 10.285], [5.275, 4.344, 6.164], [9.839, 9.274, 3.591], [6.651, 2.112, 2.154], [4.485, 7.513, 7.835], [4.64, 0.814, 5.954], [5.349, 6.801, 3.186], [2.259, 9.996, 0.69], [2.168, 4.692, 4.071], [1.817, 6.969, 2.184], [3.537, 3.88, 9.329]], "Zr": [[7.822, 6.175, 4.901], [8.067, 10.224, 0.392], [8.673, 4.93, 1.934], [5.046, 0.613, 9.742], [3.539, 2.399, 1.426], [10.342, 1.269, 1.417], [1.533, 10.079, 8.452], [8.58, 4.439, 7.818]]}}, "run_times": ["melt and quench on the learned potential PET-MAD-S 1.6 (with VASP's single points, to correct its pressure), 6 runs (101 to 102 atoms): 6,831 to 8,624 s each on 4 vCPUs (AMD EPYC).", "r²SCAN+rVV10 relaxation in VASP, 6 runs (101 to 102 atoms): 397 to 1,309 s each on 16 vCPUs (AMD EPYC).", "r²SCAN response to a field in VASP, 4 runs (101 to 102 atoms): 1,079 to 2,416 s each on 16 vCPUs (AMD EPYC, Intel Xeon).", "r²SCAN+rVV10 force constants in VASP, 4 runs (101 to 102 atoms): 543 to 747 s each on 16 vCPUs (AMD EPYC, Intel Xeon).", "r²SCAN+rVV10 elastic constants in VASP, 6 runs (101 to 102 atoms): 954 to 1,120 s each on 16 vCPUs (AMD EPYC, Intel Xeon).", "HSE06 levels in VASP, 4 runs (101 to 102 atoms): 159 to 285 s each on 16 vCPUs (AMD EPYC, Intel Xeon).", "r²SCAN optical spectrum in VASP, 4 runs (101 to 102 atoms): 547 to 1,355 s each on 16 vCPUs (AMD EPYC, Intel Xeon)."]}